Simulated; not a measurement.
{"formula": "InAlN2", "space_group": "Pmc2_1", "property": "point defect", "of": {"defect": "N on In's site"}, "method": {"name": "r²SCAN supercell at one k-point, searched from several starting structures in PBEsol, corrected for its size, and set against HSE06's band edges", "program": "VASP 6.6.1, with our DFT code for the band edges and the permittivity, and pydefect 0.10.1 for the correction", "known_error": "This sort of defect wasn't checked systematically, but donors' levels deeper than 0.1 eV were 0.4 eV from measured ones on average, and anion vacancies' 0.6 eV; formation energies were 0.5 eV off for Schottky and Frenkel pairs, nearly all in halides, and a like calculation of neutral oxygen vacancies was 0.8 eV off."}, "notes": ["Charges from +2 to −2 were calculated, in a supercell of 64 atoms whose images lie 10.3 Å apart. There, at one mean-value k-point, away from Γ, VASP relaxed 16 defect structures with PBEsol, and then, with r²SCAN, the best at each charge that the defect held. A relaxation stops, often at its first step in the second functional, once it is predicted to gain under 4 meV more in the first or 8 meV in the second, and that gain is counted. One that runs out of steps may have up to 50 meV left. The size correction (after Kumagai and Oba) uses a static permittivity of 9.6 to 11.0 by axis.", "The remaining notes are on the crystal's structure and ground state.", "The gap in r²SCAN is typically 20 to 30% too narrow, by our tests."], "caution": "Some of these results are doubtful; see the notes after them.", "structure": {"cell": {"a": 3.294, "b": 5.771, "c": 5.372}, "sites": [["In", "2a", 0, 0.176, 0], ["Al", "2b", 0.5, 0.3394, 0.4984], ["N", "2a", 0, 0.1893, 0.5937], ["N", "2b", 0.5, 0.3659, 0.1484]], "relaxed_in": "r²SCAN", "starting_structure": "an ordered model of a disordered alloy, made by putting other elements into a structure from the Materials Project or the Crystallography Open Database and relaxing it with the learned potential PET-OMat"}, "values": {"host_band_gap_eV": 2.5, "stable_charges": null, "transition_levels": [{"charges": "+2/+1", "above_valence_band_eV": 0.67, "below_conduction_band_eV": 1.83}, {"charges": "+1/0", "above_valence_band_eV": 1.24, "below_conduction_band_eV": 1.26}, {"charges": "0/-1", "above_valence_band_eV": 2.02, "below_conduction_band_eV": 0.49}], "formation_energy_with_fermi_level_at_valence_band_top_eV": {"+2": 4.42, "+1": 5.09, "0": 6.33, "-1": 8.35}, "formation_energy_with_fermi_level_in_mid_gap_eV": 6.33, "growth_for_these_energies": {"chemical_potentials_from_elements_at_0_K_eV": {"N": -0.2, "In": 0.0}, "in_equilibrium_with": ["the phases into which the crystal would decompose, in its place", "elemental In", "solid AlN from the Materials Project"]}, "unpaired_electrons": {"+2": 0, "+1": 1, "0": 0, "-1": 1}, "capture_of_a_carrier": {"charge_before": 1, "captures": "electron", "zero_phonon_line_eV": 1.26, "relaxation_energy_eV": 0.67, "mean_phonon_energy_meV": 53, "huang_rhys_factor": 12.6, "classical_barrier_to_nonradiative_capture_eV": 0.13, "emission_peak_if_radiative_eV": 0.6, "emission_width_at_300_K_eV": 0.5}}, "ground_state": {"method": "r²SCAN", "program": "our DFT code", "energy_above_hull_meV_per_atom": 39, "magnetic_order": "none"}, "notes_on_the_results": {"notes": ["Aligned by the mean electrostatic potential, HSE06's valence-band top lies 0.58 eV below r²SCAN's, and its conduction-band bottom 0.13 eV above r²SCAN's, whose gap is 1.80 eV with the supercell's settings. Unless it is said below, a deep level stays put while those edges move, so its depth changes by that edge's shift.", "At a charge of +2, it has 3 N at 1.32 to 1.41 Å, where In had 4 N at 2.13 to 2.18 Å (of which 1 N is now 3.07 Å away), and lies 0.8 Å off the site, and one N atom has moved 0.9 Å towards the defect's site. At a charge of +1, with one unpaired electron and 68% of the atoms' spin on one N, it has 2 N at 1.35 Å, where In had 4 N at 2.13 to 2.18 Å (of which 2 N are now 2.76 to 2.94 Å away), and lies 0.7 Å off the site. At a charge of 0, it has 2 N at 1.35 Å, where In had 4 N at 2.13 to 2.18 Å (of which 2 N are now 3.02 to 3.30 Å away), and lies 1.1 Å off the site. At a charge of −1, with one unpaired electron and 71% of the atoms' spin on one N, it has 2 N at 1.44 Å, where In had 4 N at 2.13 to 2.18 Å (of which 2 N are now 2.98 to 3.20 Å away), and lies 1.0 Å off the site.", "By these energies the crystal can't form from N₂ at 1000 K and 1 bar (−1.03 eV for N), so, of the growths that its competing phases allow, the one that needs the least of that gas is taken, whether or not it is the best. These energies put the crystal 39 meV per atom above its competing phases of other formulas, so it is taken as level with them, which narrows the chemical potentials' range or fixes them.", "At a charge of +1 the defect can capture an electron from the conduction-band bottom, which frees 1.26 eV. The atoms then move, by 2.7 amu^½ Å in mass-weighted distance, and give 0.67 eV to phonons, so the emission peaks at 0.60 eV. Of that relaxation, 0.15 eV is the correction for the cell's size, mostly for the ions' polarisation beyond it. The motion and its forces are only those within the cell. By the forces that set off that motion, the phonons' mean energy is 53 meV, and so the Huang–Rhys factor is 13. That makes the band 0.44 eV wide at half its height in the cold, and 0.50 eV at 300 K. The two states' parabolas cross 0.13 eV up, which is the classical barrier to capture without light. Any error in HSE06's gap passes into these energies. Stiff modes rule the phonons' mean energy, so the Huang–Rhys factor is a lower bound. In our tests in GaN, this method's emission peaks were 0.15 to 0.9 eV too low.", "A separate search, for the crystal's doping limits, found this defect lower, with a formation energy at the valence-band top of 3.97 eV at a charge of +3. So which charges are stable isn't settled, nor is any level or energy that this undercuts.", "These numbers aren't settled, and are only for information. The charges that came out stable are +2, +1, 0 and −1.", "With the Fermi level at the valence-band top, the formation energy is 11.86 eV at a charge of −2. By these runs that charge is never stable, and in a larger cell the defect may not keep it.", "Only the nearest neighbours are listed, so longer bonds may be left out. HSE06 often makes so wide a gap too narrow, by a few tenths of an eV or, in the widest, by over 2 eV, so levels may lie further from one edge or both than is given, and one just inside the true gap may be missed. The edges' error also passes into the formation energies of charged states, and of those with a shallow or localised carrier.", "The remaining notes are on the crystal's structure and ground state.", "Another structure of this formula, one from the Materials Project in space group Pna2_1, lies 26 meV per atom below the crystal."]}, "run_times": {"this_property": ["Our DFT code, r²SCAN single point (8 atoms, 90 k-points): 6 s on 4 vCPUs (AMD EPYC).", "Our DFT code, HSE06 single point with band energies (8 atoms, 108 k-points, bands at 2 k-points): 31 s on 16 vCPUs (AMD EPYC).", "Our DFT code, r²SCAN single point with band energies (8 atoms, 250 k-points, bands at 4 k-points): 8 s on 4 vCPUs (AMD EPYC).", "Our DFT code, r²SCAN DFPT Γ-point phonons, permittivity and Born charges with their ground state (8 atoms, 144 k-points, further k-points of its own for the field's response): 22 s on 16 vCPUs (AMD EPYC).", "pydefect, finite-size charge corrections, 16 runs: 2 to 3 s each on 4 vCPUs (AMD EPYC), summing to 33 s.", "Its runs, timed or not, include those on the perfect crystal, and any on an element, but not those behind its hull of competing phases."]}}